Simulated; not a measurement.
{"formula": "CaMg3Al2", "space_group": "C2/m", "property": "orbital make-up of the electronic states", "method": {"name": "r²SCAN, with Löwdin's projections of the states", "program": "our DFT code", "known_error": "In our tests on 61 crystals, our DFT code and VASP agreed within 0.05 eV on a centre and 1 point on a share nine times in ten, but another choice of orbitals often changes a share by 10 to 60% of itself, and typically moves a centre by 0.1 eV, or by 0.3 for an early metal's d and 0.7 for a metal's p."}, "notes": ["Our DFT code projects the states on free atoms' orbitals, made orthogonal by Löwdin's method, and our own script averages over energy, so counts and shares are approximate.", "A shell's centre is the mean energy of the middle 80% of its filled states, over all its element's atoms, and its marks are the means around their 10% and 90% points. Its count includes its share of the bonds, so a formally empty shell has one too.", "Energies are from the Fermi level, and states are counted down to −17 eV. A shell may have gaps between its marks, so its centre is a mean and needn't be a level. Weight in a distant band can pull a mark far out, and the centre too.", "Densities of states are of both spins, and are converged to about 5%, except beside narrow peaks and in dips. Those at the Fermi level are averaged over about 0.1 eV, so beside a steep edge they take in its tail.", "The rest of the states lies in shells that aren't named, such as most elements' outer s, or in no orbital, as between the atoms. Most metals' empty p shells aren't projected on, so their neighbours' counts and shares take in part of that weight.", "The empty d shell of Ca is projected on for the shares, and not for the counts.", "The d shell of Ca is wide enough to take in part of the neighbours' states, so its weight at the Fermi level can be too high."], "structure": {"cell": {"a": 16.824, "b": 4.674, "c": 7.421, "beta": 109.06}, "sites": [["Ca", "4i", 0.1157, 0, 0.1826], ["Mg", "4i", 0.0721, 0, 0.7027], ["Mg", "4i", 0.3038, 0, 0.0763], ["Mg", "4i", 0.3799, 0, 0.5013], ["Al", "4i", 0.2358, 0, 0.6489], ["Al", "4i", 0.4796, 0, 0.1562]], "relaxed_in": "r²SCAN", "starting_structure": "a calculated one from the Alexandria database"}, "values": {"filled_shells": {"Al 3p": {"electrons_per_atom": 3.3, "centre_eV": -2.05, "lower_mark_eV": -4.7, "upper_mark_eV": -0.5}}, "states_at_the_fermi_level_per_eV_per_atom": 0.39, "mean_states_per_eV_per_atom_in_ranges_from_the_fermi_level": {"−1.5 to 0 eV": 0.47, "−0.3 to 0 eV": 0.35, "0 to 0.3 eV": 0.35, "0 to 1.5 eV": 0.4}, "shares_at_the_fermi_level_percent": {"Al 3p": 48, "Ca 3d": 21, "the rest": 31}, "states_at_the_fermi_level_per_eV_per_atom_of_its_element": {"Ca 3d": 0.48, "Al 3p": 0.56}}, "ground_state": {"method": "r²SCAN", "program": "our DFT code", "energy_above_hull_meV_per_atom": 100, "magnetic_order": "none"}, "notes_on_the_results": {"notes": ["Within 1.5 eV of the Fermi level the density of states, per eV and atom and averaged over about 0.1 eV, is highest (0.53) at −0.95 eV. Within 1.5 eV of the Fermi level it is lowest (0.31) at +0.30 eV."]}, "run_times": {"this_property": ["Our DFT code, r²SCAN single point with density of states, 2 runs (12 atoms, 320 k-points, 2,250-point k-mesh for the density of states): 44 to 77 s each on 16 vCPUs.", "Of these, the runs added for the analysis of the shells (methods run: r²SCAN) used 12 vCPU-minutes.", "Of these, the runs added for the analysis of the Fermi level (methods run: r²SCAN) used 21 vCPU-minutes.", "A calculation may also rest on runs that weren't added for it."]}}